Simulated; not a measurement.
{"formula": "SrHgO2", "space_group": "R-3m", "property": "Seebeck coefficient against doping and temperature", "of": {"carriers": "electrons"}, "method": {"name": "Boltzmann equation at a constant relaxation time, on HSE06's bands with spin–orbit coupling, as our own script fitted them to its levels and r²SCAN's", "program": "The DFT code and BoltzTraP2 26.3.1", "known_error": "In our only tests with gaps over 1 eV in r²SCAN, on three oxides and TiCoSb, whose gaps reach 2.2 eV, it fell short of all 14 measured coefficients, typically by a third."}, "notes": ["BoltzTraP2 interpolated the bands from 310 k-points that symmetry leaves distinct, and misses further points near the edges by about 1 meV.", "Each mass is that of one parabolic band with as many electrons and the same conductivity or Seebeck coefficient.", "The values without an axis are for grains of all orientations side by side.", "While one sign of carrier conducts, the coefficient depends on how the relaxation time changes with energy, and not on its length. The second set of values has scattering in proportion to the density of states, which in doped crystals missed measurements by more, nearly always falling short, and sometimes had the wrong sign.", "Doping only moves the Fermi level in the static crystal's bands, which is crude at 10²¹ per cm³. Phonon drag and polarons are left out, and whether the crystal can be so doped or so heated isn't calculated.", "The remaining notes are on the crystal's structure and ground state.", "A measured crystal that otherwise matches it is reported with a distortion to a lower symmetry, which the calculated one lacks.", "The gap in r²SCAN is typically 20 to 30% too narrow, by our tests."], "caution": "Some of these results are doubtful; see the notes after them.", "values": {"net_doping_per_cm3": [1e+18, 1e+19, 1e+20, 1e+21], "seebeck_coefficient_microvolt_per_K": {"300 K": [-613, -415, -224, -78], "600 K": [-706, -508, -313, -136], "900 K": [-757, -559, -362, -174]}, "seebeck_coefficient_with_scattering_by_density_of_states_microvolt_per_K": {"300 K": [-555, -358, -172, -39], "600 K": [-648, -450, -255, -89], "900 K": [-702, -504, -307, -127]}, "seebeck_coefficient_by_axis_microvolt_per_K": {"a": {"300 K": [-613, -415, -225, -79], "600 K": [-708, -510, -314, -137], "900 K": [-758, -560, -362, -174]}, "c": {"300 K": [-611, -414, -222, -70], "600 K": [-700, -502, -306, -130], "900 K": [-755, -557, -360, -176]}}, "conductivity_over_relaxation_time_1e18_per_ohm_m_s": {"300 K": [0.036, 0.36, 3.5, 31], "600 K": [0.032, 0.32, 3.2, 28], "900 K": [0.028, 0.28, 2.8, 26]}, "conductivity_over_relaxation_time_by_axis_1e18_per_ohm_m_s": {"a": {"300 K": [0.045, 0.45, 4.4, 39], "600 K": [0.04, 0.4, 4.0, 36], "900 K": [0.036, 0.36, 3.6, 33]}, "c": {"300 K": [0.018, 0.18, 1.7, 14], "600 K": [0.015, 0.15, 1.5, 13], "900 K": [0.013, 0.13, 1.3, 12]}}, "fermi_level_above_the_conduction_band_bottom_eV": {"300 K": [-0.12, -0.06, 0.01, 0.13], "600 K": [-0.3, -0.18, -0.06, 0.1], "900 K": [-0.5, -0.32, -0.14, 0.07]}, "conductivity_mass_in_electron_masses": {"300 K": [0.78, 0.78, 0.8, 0.91], "600 K": [0.88, 0.88, 0.89, 0.99], "900 K": [1.0, 1.0, 1.0, 1.1]}, "seebeck_mass_in_electron_masses": {"300 K": [2.5, 2.5, 2.5, 2.7], "600 K": [2.6, 2.6, 2.6, 2.6], "900 K": [2.6, 2.6, 2.6, 2.5]}, "highest_power_factor_over_relaxation_time_1e10_W_per_m_K2_s": {"300 K": 21, "600 K": 53, "900 K": 78}, "doping_at_that_power_factor_per_cm3": {"300 K": 3e+20, "600 K": 8e+20, "900 K": 1e+21}, "seebeck_coefficient_at_that_power_factor_microvolt_per_K": {"300 K": -136, "600 K": -151, "900 K": -174}, "gap_of_these_bands_eV": 3.96}, "structure": {"cell": {"a": 3.834, "c": 19.059}, "sites": [["Sr", "3a", 0, 0, 0], ["Hg", "3b", 0, 0, 0.5], ["O", "6c", 0, 0, 0.3969]], "relaxed_in": "r²SCAN", "starting_structure": "a measured one from the Crystallography Open Database"}, "ground_state": {"method": "r²SCAN", "program": "dft", "energy_above_hull_meV_per_atom": 0, "magnetic_order": "none"}, "notes_on_the_results": {"notes": ["The bands are r²SCAN's, corrected by a fit to HSE06's own levels at 58 k-points. Near the edges the fit misses a point that is left out of it by about 2 meV, on average.", "The bands have a gap of 3.96 eV, against a gap of 2.82 eV in r²SCAN with spin–orbit coupling.", "Within 0.3 eV of their bottom, the conduction bands have minima at the zone-boundary point k = (0.5, 0, 0.5) (3 valleys) and at Γ (one valley). Here k is in the reciprocal axes of the conventional cell. Valleys with a barrier of under 15 meV between them count as one.", "The highest power factor is sought among the dopings of 10¹⁷ to 10²¹ per cm³ that give the coefficient the carriers' own sign, and leave the Fermi level within 0.5 eV of the gap. At 900 K it is still rising at one of those limits.", "The remaining notes are on the crystal's structure and ground state.", "The crystal's relaxation began in space group P3_221 with 12 atoms in the primitive cell, and ended within 0.03 Å of the higher symmetry of space group R-3m."]}, "run_times": {"this_property": ["r²SCAN+SOC single point with band energies, 5 runs (4 atoms, 108 k-points): from 7 s (bands at 10 k-points) to 17 s (bands at 67 k-points) on 4 vCPUs (Intel Xeon), summing to 63 s.", "r²SCAN+SOC single point with band energies (4 atoms, 108 k-points, bands at 133 k-points): 15 s on 16 vCPUs (Intel Xeon).", "Gaussian-process model of a hybrid's correction to the bands, 3 runs: 2 s each on 4 vCPUs (AMD EPYC), summing to 6 s.", "HSE06+SOC single point with band energies, 2 runs (4 atoms, 64 k-points, light settings): 20 s (bands at 20 k-points) and 24 s (bands at 28 k-points) on 16 vCPUs (AMD EPYC).", "BoltzTraP2, band interpolation and Boltzmann transport (4 atoms, 5 bands, 310 irreducible k-points): 9 s on 4 vCPUs (AMD EPYC).", "BoltzTraP2, band interpolation and search for valleys (4 atoms, 5 bands, 310 irreducible k-points): 6 s on 4 vCPUs (AMD EPYC).", "Together these used 21 vCPU-minutes."]}}